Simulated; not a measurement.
{"formula": "Ba4Zn3Si5", "space_group": "P-6m2", "property": "Bader charges", "method": {"name": "r²SCAN, with Bader's analysis of the density", "program": "our DFT code", "known_error": "In our tests on over 100 crystals, our DFT code's and VASP's mean charges of an element differed by 0.01 e in the median, and by about 0.3 e at most, in perchlorates, where our DFT code's match a calculation with all the electrons."}, "notes": ["Sites are numbered by element in the order of the structure's list, and are given only where an element's atoms differ by 0.05 e or more.", "A Bader charge is not an oxidation state: in a salt it's usually smaller, and in an alloy it also counts how the atoms share the space.", "Our own script averages the atoms' charges, and gives any maximum of the density on a bond between two like atoms of a non-metal or metalloid to those atoms.", "Electrons between the atoms, as in an electride, count as an atom's unless the density has a maximum there."], "structure": {"cell": {"a": 4.298, "c": 19.923}, "sites": [["Ba", "2g", 0, 0, 0.1247], ["Ba", "2g", 0, 0, 0.3745], ["Zn", "1c", "1/3", "2/3", 0], ["Zn", "2i", "2/3", "1/3", 0.2504], ["Si", "1d", "1/3", "2/3", 0.5], ["Si", "1e", "2/3", "1/3", 0], ["Si", "1f", "2/3", "1/3", 0.5], ["Si", "2h", "1/3", "2/3", 0.2487]], "relaxed_in": "r²SCAN", "starting_structure": "a calculated one, made by putting other elements into a structure from the Materials Project or the Crystallography Open Database and relaxing it with the learned potential PET-OMat"}, "values": {"mean_charges_e": {"Ba": 1.24, "Zn": -0.18, "Si": -0.88}, "charges_of_unlike_sites_e": {"Si1": -0.6, "Si2": -1.07, "Si3": -0.62, "Si4": -1.05}, "mean_basin_volumes_Å3": {"Ba": 28.2, "Zn": 21.0, "Si": 28.5}}, "ground_state": {"method": "r²SCAN", "program": "our DFT code", "energy_above_hull_meV_per_atom": 43, "magnetic_order": "none"}, "run_times": {"this_property": ["Our DFT code, r²SCAN single point with Bader charges (12 atoms, 432 k-points): 38 s on 4 vCPUs (AMD EPYC)."]}}